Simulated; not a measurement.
{"formula": "SrCaF4", "space_group": "R-3m", "property": "point defect", "of": {"defect": "F vacancy", "site": ["F", "6c", 0, 0, 0.1292]}, "method": {"name": "DD-RSH-CAM supercell at one k-point, with the atoms held where r²SCAN left them after a search in PBEsol, and corrected for its size", "program": "VASP 6.6.1, with our DFT code for the band gap and the permittivities, and pydefect 0.10.1 for the correction", "known_error": "Seven anion vacancies' levels were 0.2 eV from measured ones on average."}, "notes": ["In our tests on seven alkali halides, DD-RSH-CAM's gap was within 0.45 eV of the measured one in five, and 0.8 and 1.3 eV too wide in the two fluorides. So this gap may be too wide, and levels may lie nearer one edge or both than is given.", "The remaining notes are on the crystal's structure and ground state.", "The gap of a halide in r²SCAN is typically 25 to 35% too narrow, by our tests."], "caution": "Some of these results are doubtful; see the notes after them.", "values": {"host_band_gap_eV": 12.97, "stable_charges": [1, 0, -1], "transition_levels": [{"charges": "+1/0", "above_valence_band_eV": 10.51, "below_conduction_band_eV": 2.47}, {"charges": "0/-1", "above_valence_band_eV": 11.47, "below_conduction_band_eV": 1.51}]}, "structure": {"cell": {"a": 3.979, "c": 19.408}, "sites": [["Sr", "3a", 0, 0, 0], ["Ca", "3b", 0, 0, 0.5], ["F", "6c", 0, 0, 0.1292], ["F", "6c", 0, 0, 0.3794]], "relaxed_in": "r²SCAN", "starting_structure": "a calculated one from the Alexandria database"}, "ground_state": {"method": "r²SCAN", "program": "our DFT code", "energy_above_hull_meV_per_atom": 15, "magnetic_order": "none"}, "notes_on_the_results": {"notes": ["Charges from +1 to −1 were calculated, in a supercell of 66 atoms whose images lie 10.5 Å apart. There, at one mean-value k-point, away from Γ, VASP relaxed seven defect structures with PBEsol, and then, with r²SCAN, the best at each charge that the defect held. A relaxation stops, often at its first step in the second functional, once it is predicted to gain under 4 meV more in the first or 8 meV in the second, and that gain is counted. One that runs out of steps may have up to 50 meV left. The size correction (after Kumagai and Oba) uses a static permittivity of 6.8 to 7.6 by axis. Of two sites it is on the one that is lowest at a charge of +1, by 0.68 eV in PBEsol. Its other charges were started only there, and on another site its levels may differ.", "VASP then ran DD-RSH-CAM on three of the defect's structures and on the perfect cell, with the atoms held. Those are the states that were stable in r²SCAN or might become so, and the hybrid hasn't tested any other charge. The valence-band top is the perfect cell's highest level, moved by r²SCAN's step from its k-point to the true top, and the gap of 13.0 eV is DD-RSH-CAM's by our DFT code. DD-RSH-CAM's share of exact exchange falls from 100% at short range to 46% at long range, which is the inverse of the crystal's electronic permittivity, and is half way between at 0.3 Å.", "As the Fermi level rises through the gap, the defect's charge goes from +1 to 0, then −1. (+1/0) lies 10.51 eV above the valence-band top and 2.47 eV below the conduction-band bottom. (0/−1) lies 11.47 eV above the valence-band top and 1.51 eV below the conduction-band bottom.", "Counting from the valence-band top, the study from r²SCAN's energies, in HSE06's gap of 9.0 eV, has (+1/0) at 7.52 eV; (0/−1) at 8.48 eV. That puts (+1/0) 1.52 eV and (0/−1) 0.56 eV below HSE06's conduction-band bottom.", "At a charge of +1, its 3 nearest Ca (at first 2.41 Å away) move about 0.2 Å outwards, its nearest Sr (at first 2.51 Å away) moves about 0.15 Å outwards, and its 6 nearest F (at first 2.72 to 2.81 Å away) move about 0.25 Å inwards. At a charge of 0, with one unpaired electron and 63% of the atoms' spin on one Sr and three Ca, its 3 nearest Ca (at first 2.41 Å away) move about 0.05 Å outwards, its nearest Sr (at first 2.51 Å away) moves by under 0.05 Å on average, and its 6 nearest F (at first 2.72 to 2.81 Å away) move by under 0.05 Å on average. At a charge of −1, its 3 nearest Ca (at first 2.41 Å away) move about 0.05 Å inwards, its nearest Sr (at first 2.51 Å away) moves about 0.1 Å inwards, and its 6 nearest F (at first 2.72 to 2.81 Å away) move about 0.1 Å outwards.", "Another form of this crystal is 1 meV per atom lower, so this one may be unstable to a distortion that this supercell can't hold."]}, "run_times": {"this_property": ["Our DFT code, r²SCAN DFPT permittivity and Born charges with their ground state (6 atoms, 108 k-points, further k-points of its own for the field's response): 12 s on 4 vCPUs (AMD EPYC).", "Our DFT code, RPA@r²SCAN dielectric matrix at one q-point with its ground state (6 atoms, 4 k-points, 796 empty bands, 150 eV screening cutoff): 12 s on 4 vCPUs (Intel Xeon).", "Our DFT code, DD-RSH-CAM single point (6 atoms, 64 k-points): 6 s on 16 vCPUs (AMD EPYC).", "Our DFT code, DD-RSH-CAM's screened stand-in single point with band energies (6 atoms, 64 k-points, bands at 1 k-point): 15 s on 16 vCPUs (Intel Xeon).", "Our DFT code, r²SCAN single point (6 atoms, 108 k-points): 5 s on 4 vCPUs (Intel Xeon).", "Our DFT code, HSE06 single point with band energies (6 atoms, 64 k-points, bands at 1 k-point): 9 s on 16 vCPUs (AMD EPYC).", "Our DFT code, r²SCAN single point with band energies (6 atoms, 256 k-points, bands at 4 k-points): 8 s on 4 vCPUs (Intel Xeon).", "Our DFT code, r²SCAN DFPT Γ-point phonons, permittivity and Born charges with their ground state (6 atoms, 108 k-points, further k-points of its own for the field's response): 30 s on 4 vCPUs (Intel Xeon).", "pydefect, finite-size charge corrections, 8 runs: 2 s each on 4 vCPUs, summing to 16 s.", "Its runs, timed or not, include those on the perfect crystal, and the semilocal search for the defect's structures."]}}